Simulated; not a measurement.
{"formula": "Ti3Bi", "space_group": "Pm-3n", "property": "electric field gradients and quadrupole couplings", "method": {"name": "r²SCAN", "program": "dft", "known_error": "In our tests on 74 crystals, none a known magnet or with a U, 83 quadrupole couplings lay typically 10% from the measured ones, but small ones can be far off, and in four salts with nearly degenerate d orbitals Fe's Mössbauer splittings were mostly 1.6 to 3 times too large."}, "notes": ["The gradients are for atoms at rest. Vzz is the tensor's principal value of largest size. A coupling is the size of eQVzz/h, for the isotope's tabulated quadrupole moment Q (Stone, IAEA, INDC(NDS)-0833, 2021).", "Spin–orbit coupling is left out, which can move the gradients at and beside Bi. In our tests it moved some heavy elements' by next to nothing, and Bi's in Bi₂Se₃ by over half.", "The gradients are those of the magnetic state, whose order, uneven filling of the orbitals or slight distortion can give a site a gradient or an asymmetry that the structure's symmetry forbids. Where it makes a site's atoms differ, the largest is given. An NQR line leaves out the hyperfine field of that order, which would split it.", "The remaining notes are on the crystal's structure and ground state.", "r²SCAN can give a metal moments that are too large, or that the real one lacks, and can choose the wrong order."], "structure": {"cell": {"a": 5.312}, "sites": [["Ti", "6c", 0.25, 0, 0.5], ["Bi", "2a", 0, 0, 0]], "relaxed_in": "r²SCAN", "starting_structure": "a calculated one from the Alexandria database"}, "values": {"sites": {"Ti": {"Vzz_1e21_V_per_m2": -2.03, "asymmetry": 0.0, "Vzz_axis": "along ⟨100⟩ (towards a neighbouring Ti)", "isotope": "49Ti", "quadrupole_coupling_size_MHz": 12.1, "highest_NQR_line_MHz": 2.6}, "Bi": {"Vzz_1e21_V_per_m2": 0.0}}}, "ground_state": {"method": "r²SCAN", "program": "dft", "energy_above_hull_meV_per_atom": 2, "magnetic_order": "ferromagnetic"}, "notes_on_the_results": {"notes": ["Among the atoms of Ti, Vzz lies along 3 different directions."]}, "run_times": {"this_property": ["r²SCAN single point with electric field gradients (8 atoms, 2,916 k-points, spin-polarised): 30 s on 16 vCPUs (AMD EPYC).", "r²SCAN single point with electric field gradients (8 atoms, 1,372 k-points, spin-polarised): 53 s on 4 vCPUs (AMD EPYC).", "Together these used 12 vCPU-minutes."]}}